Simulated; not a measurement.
{"formula": "Mn2As2O7", "space_group": "C2/m", "property": "effective masses", "method": {"name": "r²SCAN+U without spin–orbit coupling or phonons, as the bare bands' conductivity masses, averaged over each edge's carriers at 300 K", "program": "The DFT code and BoltzTraP2 26.3.1"}, "notes": ["A carrier's mass is the harmonic mean over directions.", "The distance to the next band is the least at one k-point, among the states within 0.1 eV of the edge.", "The moments are held in their order, which a real crystal may have lost at 300 K. Another order, even of nearly the same energy, can halve or double a heavy mass.", "These masses can depend strongly on the U, and with the same U two codes differed by a quarter in one of our tests. Real carriers in such a crystal may hop as small polarons, which are left out.", "The remaining notes are on the crystal's structure and ground state.", "In our tests on oxides of divalent Mn or Ni, the gap in r²SCAN with a U was mostly too narrow, by up to 1.8 eV.", "r²SCAN+U can choose the wrong magnetic order, or give one to a crystal that really has none."], "caution": "Some of these results are doubtful; see the notes after them.", "structure": {"cell": {"a": 6.78, "b": 8.774, "c": 4.822, "beta": 102.72}, "sites": [["Mn", "4g", 0, 0.3069, 0], ["As", "4i", 0.2308, 0, 0.4055], ["O", "2c", 0, 0, 0.5], ["O", "4i", 0.3949, 0, 0.7213], ["O", "8j", 0.2346, 0.1592, 0.2149]], "relaxed_in": "r²SCAN+U (U = 1.7 eV on Mn)", "starting_structure": "a measured one from the Crystallography Open Database"}, "values": {"electron_mass_mₑ": 0.41, "electron_masses_by_direction_mₑ": {"at 37° from a": 0.37, "at 37° from the normal to the ab plane": 0.42, "along b": 0.45}, "electron_density_of_states_mass_mₑ": 0.4, "effective_density_of_conduction_states_at_300_K_per_cm3": 6.4e+18, "distance_to_the_next_conduction_band_of_its_spin_eV": 1.6, "hole_mass_mₑ": 5.2, "hole_masses_by_direction_mₑ": {"along b": 3.0, "at 30° from the normal to the bc plane": 6.0, "at 30° from c": 13}, "hole_density_of_states_mass_mₑ": 5.6, "effective_density_of_valence_states_at_300_K_per_cm3": 3.3e+20, "distance_to_the_next_valence_band_of_its_spin_eV": 0.0}, "ground_state": {"method": "r²SCAN+U", "program": "dft", "energy_above_hull_meV_per_atom": 0, "magnetic_order": "antiferromagnetic"}, "notes_on_the_results": {"notes": ["The magnetic cell is twice as large as the crystal's primitive cell. That folds the bands, so the next band can be the same one, brought from another wavevector.", "The remaining notes are on the crystal's structure and ground state.", "In rougher runs, whose k-points may differ, another magnetic order has nearly the lowest one's energy, and a gap in r²SCAN+U that is about 0.3 eV narrower."], "on_the_method": {"known_error": "We have no test on magnets or on bands as narrow as its holes', whose masses depend strongly on the functional and the U, and whose real carriers often hop as small polarons."}}, "run_times": {"this_property": ["r²SCAN+U single point with band energies, 6 runs (22 atoms, 144 k-points, spin-polarised): from 19 s (bands at 19 k-points) to 65 s (bands at 320 k-points) on 16 vCPUs, summing to 4.1 min.", "BoltzTraP2, band interpolation and Boltzmann transport (22 atoms, 10 bands, 338 irreducible k-points): 23 s on 4 vCPUs (AMD EPYC).", "Together these used 68 vCPU-minutes."]}}